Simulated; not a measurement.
{"formula": "KAsO2", "space_group": "Pbcm", "property": "Raman spectrum", "method": {"name": "harmonic modes at Γ, from force constants, Born charges and Raman tensors by perturbation theory in r²SCAN, with Placzek's formula for a powder's areas at 532 nm and 300 K, off resonance", "program": "The DFT code, with our own scripts for the modes, their symmetries and their areas", "known_error": "In our tests on 40 insulators, half of 110 measured Raman lines were met within 1.4%, and nine in ten within 7%; the line of largest area was the one that is measured strongest in 8 of 10 crystals (whose spectra we took from memory), and no efficiency was set against a measured one."}, "notes": ["Strongest means of largest area. Widths aren't calculated, and a narrow line may stand taller.", "Only a few kinds of bond are examined in naming a mode's motion, so it may also stretch others.", "The remaining notes are on the crystal's structure and ground state.", "The gap in r²SCAN is typically 20 to 30% too narrow, by our tests."], "caution": "Some of these results are doubtful; see the notes after them.", "structure": {"cell": {"a": 7.189, "b": 7.434, "c": 5.393}, "sites": [["K", "4d", 0.1351, 0.0947, 0.25], ["As", "4d", 0.3535, 0.6245, 0.25], ["O", "4c", 0.765, 0.25, 0], ["O", "4d", 0.2133, 0.4423, 0.25]], "relaxed_in": "r²SCAN", "starting_structure": "a measured one from the Crystallography Open Database"}, "values": {"lines_allowed_by_symmetry": 24, "strongest_line_cm-1": 838, "strongest_line_percent_of_area": 20, "strongest_line_efficiency_1e-9_per_cm_per_sr": 95, "total_efficiency_1e-9_per_cm_per_sr": 480, "lines": [{"frequency_cm-1": 42, "symmetry": "B1g", "area_percent_of_strongest": null, "kinetic_energy_and_motion": "As 54%, K 26%, O 20%"}, {"frequency_cm-1": 47, "symmetry": "B2g", "area_percent_of_strongest": null, "kinetic_energy_and_motion": "As 63%, O 24%"}, {"frequency_cm-1": 76, "symmetry": "Ag", "area_percent_of_strongest": 84, "kinetic_energy_and_motion": "As 70%, O 27%"}, {"frequency_cm-1": 84, "symmetry": "B2g", "area_percent_of_strongest": 1, "kinetic_energy_and_motion": "O 79%, K 21%"}, {"frequency_cm-1": 89, "symmetry": "B1g", "area_percent_of_strongest": "<1", "kinetic_energy_and_motion": "As 37%, K 37%, O 26%"}, {"frequency_cm-1": 118, "symmetry": "Ag", "area_percent_of_strongest": 4, "kinetic_energy_and_motion": "K 93%"}, {"frequency_cm-1": 137, "symmetry": "B1g", "area_percent_of_strongest": 1, "kinetic_energy_and_motion": "K 55%, O 26%, As 19%"}, {"frequency_cm-1": 143, "symmetry": "B3g", "area_percent_of_strongest": 42, "kinetic_energy_and_motion": "As 58%, O 23%, K 19%"}, {"frequency_cm-1": 145, "symmetry": "Ag", "area_percent_of_strongest": 31, "kinetic_energy_and_motion": "As 51%, O 40%"}, {"frequency_cm-1": 146, "symmetry": "Ag", "area_percent_of_strongest": 2, "kinetic_energy_and_motion": "K 92%"}, {"frequency_cm-1": 156, "symmetry": "B1g", "area_percent_of_strongest": 1, "kinetic_energy_and_motion": "K 81%"}, {"frequency_cm-1": 158, "symmetry": "B3g", "area_percent_of_strongest": 9, "kinetic_energy_and_motion": "K 73%, O 18%"}, {"frequency_cm-1": 160, "symmetry": "B2g", "area_percent_of_strongest": "<1", "kinetic_energy_and_motion": "K 65%, O 21%"}, {"frequency_cm-1": 260, "symmetry": "B3g", "area_percent_of_strongest": 25, "kinetic_energy_and_motion": "O 88%"}, {"frequency_cm-1": 271, "symmetry": "Ag", "area_percent_of_strongest": 42, "kinetic_energy_and_motion": "O 71%, As 26%"}, {"frequency_cm-1": 296, "symmetry": "B1g", "area_percent_of_strongest": 13, "kinetic_energy_and_motion": "O 62%, As 38%"}, {"frequency_cm-1": 298, "symmetry": "B2g", "area_percent_of_strongest": 22, "kinetic_energy_and_motion": "O 81%, As 18%"}, {"frequency_cm-1": 344, "symmetry": "B1g", "area_percent_of_strongest": 1, "kinetic_energy_and_motion": "O 82%, As 17%"}, {"frequency_cm-1": 470, "symmetry": "B3g", "area_percent_of_strongest": 22, "kinetic_energy_and_motion": "O 71%, As 29%"}, {"frequency_cm-1": 515, "symmetry": "B2g", "area_percent_of_strongest": 6, "kinetic_energy_and_motion": "O 95%; stretches As–O"}, {"frequency_cm-1": 560, "symmetry": "Ag", "area_percent_of_strongest": 73, "kinetic_energy_and_motion": "O 74%, As 26%"}, {"frequency_cm-1": 679, "symmetry": "B1g", "area_percent_of_strongest": 17, "kinetic_energy_and_motion": "O 89%; stretches As–O"}, {"frequency_cm-1": 833, "symmetry": "B1g", "area_percent_of_strongest": 6, "kinetic_energy_and_motion": "O 87%; stretches As–O"}, {"frequency_cm-1": 838, "symmetry": "Ag", "area_percent_of_strongest": 100, "kinetic_energy_and_motion": "O 84%, As 16%; stretches As–O"}], "optical_modes_by_where_symmetry_allows_them": {"Raman": "7Ag + 8B1g + 5B2g + 4B3g", "infrared": "4B1u + 7B2u + 6B3u", "neither Raman nor infrared": "4Au"}, "mean_electronic_permittivity": 3.0}, "ground_state": {"method": "r²SCAN", "program": "dft", "energy_above_hull_meV_per_atom": 0, "magnetic_order": "none"}, "notes_on_the_results": {"notes": ["Its lines under 50 cm⁻¹ aren't counted among the strongest, in the shares or in the efficiencies. They lie close to the laser's own line, and their areas go nearly as the inverse square of an unsure frequency. As calculated, and in percent of the strongest line above 50 cm⁻¹, those areas are 40 at 42 and 33 at 47 cm⁻¹.", "The line at 76 cm⁻¹ is 84% as strong as the strongest, so a small error could make them change places.", "In the vibration at 838 cm⁻¹, with the largest move of an atom taken as 0.1 Å, the first-order changes of length include 0.00 to +0.12 Å for As–O (1.69 to 1.85 Å long, and changing most at 1.69) and −0.09 to 0.00 Å for K–O (2.64 to 2.98 Å long, and changing most at 2.64).", "For the three strongest lines above 50 cm⁻¹, the sites with at least 15% of the kinetic energy are: O2 (83%) and As (16%) in the Ag line at 838 cm⁻¹; As (70%) and O1 (26%) in the Ag line at 76 cm⁻¹; O1 (64%) and As (26%) in the Ag line at 560 cm⁻¹. An element's sites are numbered in the structure's order.", "A separate calculation of its harmonic spectrum, by frozen waves, found no imaginary mode at its own wavevectors."]}, "run_times": {"this_property": ["r²SCAN DFPT Γ-point phonons, permittivity and Born charges with their ground state (16 atoms, 54 k-points, further k-points of its own for the field's response): 38 s on 16 vCPUs (AMD EPYC).", "r²SCAN DFPT Raman tensors and χ⁽²⁾ with their ground state (16 atoms, 3×3×3 k-mesh, 36-point k-mesh for the density and further k-points of its own for the field's response): 36 s on 16 vCPUs (AMD EPYC).", "Together these used 20 vCPU-minutes."]}}